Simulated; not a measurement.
{"material": "amorphous Sn₅₃Ga₂₆In₂₁ oxide", "family": "amorphous oxide semiconductors", "design": {"base": "Sn", "second": "In", "second_percent": 21, "third": "Ga", "third_percent": 26, "fourth": null, "fourth_percent": 0}, "nominal_atomic_percent": {"Ga": 9.4, "In": 7.59, "O": 63.83, "Sn": 19.17}, "method": "One cell of this glass, which learned potentials quenched from the melt and DFT then relaxed. One cell's values scatter about the glass's. Springs kept the hot anions from pairing. So fast a quench leaves more disorder than a real glass has, and the composition may really crystallise or unmix. VASP then calculated the cells in r²SCAN+rVV10 at one k-point, without spin. A cell counts as relaxed if no force is over 0.15 eV/Å. A learned potential proposes how the ions follow a strain or a field, and directions in which it slides are pinned. That can leave one cell's modulus a fifth too high. The moduli are Voigt's averages, an upper bound. Neighbours are counted within 1.32 times the cation's usual distance to its three nearest anions, and their means are over the cations. The mean bond length averages each kind of bond's median. The formation energy is from the elements' crystals and molecules, whose runs had their own cutoff and k-meshes, with no correction. The electrons' responses are plain r²SCAN's. ε∞ is from our DFT code, by perturbation theory on a 3×3×3 mesh, with the cells as VASP had relaxed them. The ions' part of κ is VASP's, with Born charges from a finite field at one k-point. The spectrum is VASP's, of independent electrons on a 3×3×3 mesh, with the empty bands raised by HSE06's shift. Tauc's line is fitted where α is 30,000 to 200,000 per cm, and no gap is given where it ends well below the cells' lowest transitions. The index is at 633 nm, from our DFT code's ε∞, with that spectrum's dispersion.", "check_against_measurements": {"summary": "Against measurements on dense films and bulk glasses of oxides and oxynitrides, this method's mean error, and its root-mean-square error in a change, were: density 1% low and 5% (45 cases); Young's modulus 18% low and 21% (29 cases); index 1% high and 3% (34 cases); dielectric constant κ 3% low and 37% (76 cases); Tauc gap 13% low and 23% (31 cases, and 1 with no value). Over amorphous materials of all sorts, they were 1% high and 2% for 50 bond lengths, and 1% high and 13% for 53 coordination numbers. No formation energy or thermal conductivity was compared. Those cases had ε∞ from VASP's finite field at one k-point, so the index and κ with our DFT code's ε∞ haven't been compared with measurements.", "properties": {"density": {"bar": "met", "least_change_taken_as_resolved": "12%"}, "Young's modulus": {"bar": "missed, with an error in a change of 21% (23% among films), against a bar of 11% and 64% for predicting no change", "least_change_taken_as_resolved": "26%"}, "refractive index": {"bar": "missed, with an error in a change of 4.1% among films, against a bar of 3.5% and 19% for predicting no change", "least_change_taken_as_resolved": "7%"}, "dielectric constant κ": {"bar": "missed, with an error in a change of 37% (45% among films), against a bar of 15% and 90% for predicting no change", "least_change_taken_as_resolved": "57%"}, "mean bond length": {"bar": "missed, with an error in a change of 2.7% among films, against a bar of 2% and 22% for predicting no change", "least_change_taken_as_resolved": "4%"}, "mean coordination number": {"bar": "missed, with an error in a change of 13% (15% among films), against a bar of 10% and 69% for predicting no change", "least_change_taken_as_resolved": "17%"}}}, "atoms_in_the_cell": {"Ga": 10, "In": 8, "O": 65, "Sn": 19}, "density_g_per_cm3": 6.387, "youngs_modulus_gpa": 123.682, "mean_coordination": 5.514, "mean_bond_length_angstrom": 2.044, "formation_energy_ev_per_atom": -1.824, "static_dielectric_constant": 14.026, "refractive_index": 2.101, "bulk_modulus_gpa": 125.921, "shear_modulus_gpa": 46.278, "electronic_dielectric_constant": 4.208, "hse06_gap_between_levels_at_gamma_ev": 2.54, "failures": [], "structure_from_the_learned_potential": {"cubic_cell_side_angstrom": 10.854, "positions_angstrom": {"Ga": [[1.466, 4.5, 2.816], [9.367, 9.725, 2.97], [6.309, 3.953, 9.355], [0.264, 2.093, 9.074], [9.711, 8.785, 8.026], [8.285, 8.975, 10.753], [3.153, 5.612, 5.137], [2.106, 7.245, 10.28], [1.091, 6.683, 7.2], [4.752, 1.257, 8.051]], "In": [[6.267, 9.678, 2.493], [2.695, 2.247, 0.317], [4.552, 4.729, 0.93], [1.092, 8.585, 4.799], [2.797, 4.347, 8.518], [5.645, 2.263, 2.876], [2.172, 9.826, 8.038], [7.995, 0.94, 8.401]], "O": [[2.347, 6.377, 8.641], [1.83, 7.441, 1.323], [5.55, 4.572, 2.778], [8.071, 5.731, 2.923], [6.787, 0.878, 1.599], [2.264, 9.859, 5.98], [8.77, 10.115, 7.219], [5.694, 2.897, 7.801], [5.2, 9.639, 0.45], [6.985, 1.031, 6.458], [2.613, 4.058, 1.443], [2.425, 1.29, 4.16], [6.486, 5.025, 0.099], [7.135, 8.028, 9.734], [1.983, 9.086, 10.037], [10.777, 5.57, 2.582], [6.723, 4.824, 5.785], [6.0, 0.119, 8.739], [0.574, 8.466, 7.471], [7.904, 6.911, 5.195], [10.073, 7.925, 3.309], [3.835, 1.136, 9.674], [8.077, 9.118, 1.7], [7.959, 10.825, 10.346], [4.686, 2.272, 1.032], [4.416, 4.086, 9.775], [0.285, 2.922, 2.71], [7.765, 4.871, 8.461], [8.916, 6.815, 0.422], [4.065, 8.904, 8.338], [5.519, 7.624, 2.726], [8.313, 3.181, 1.869], [1.812, 4.181, 4.68], [6.651, 8.283, 6.985], [3.538, 4.39, 6.575], [4.699, 2.789, 4.723], [0.274, 6.767, 5.444], [0.076, 5.049, 7.671], [7.782, 9.862, 4.106], [1.518, 3.233, 9.746], [2.663, 7.144, 6.146], [9.504, 4.333, 4.99], [4.025, 6.97, 0.223], [0.356, 6.546, 10.346], [2.831, 9.038, 3.533], [2.856, 6.001, 3.331], [4.855, 6.542, 5.16], [0.995, 0.397, 8.921], [3.771, 1.064, 6.539], [5.353, 6.54, 8.162], [9.444, 4.192, 10.57], [4.982, 0.232, 3.36], [0.077, 10.227, 3.999], [7.11, 2.316, 10.059], [9.484, 0.864, 2.48], [5.105, 9.495, 5.579], [9.64, 2.382, 7.97], [7.321, 2.491, 4.195], [9.897, 9.148, 9.798], [10.335, 1.864, 5.063], [1.459, 2.681, 7.106], [10.649, 9.351, 1.392], [9.079, 7.04, 7.939], [10.279, 1.339, 10.619], [1.645, 0.65, 1.255]], "Sn": [[6.356, 5.996, 3.973], [6.318, 2.893, 5.893], [7.254, 6.346, 7.184], [3.652, 10.575, 4.731], [10.667, 7.279, 1.387], [0.746, 0.995, 3.074], [5.226, 8.117, 9.828], [7.16, 9.918, 5.949], [10.574, 3.356, 6.417], [5.638, 0.72, 10.707], [0.526, 10.35, 10.707], [4.589, 7.828, 6.711], [2.863, 2.684, 5.628], [9.596, 6.227, 4.263], [9.227, 2.721, 3.633], [9.698, 5.636, 9.284], [8.525, 1.527, 0.697], [3.533, 7.59, 2.338], [8.198, 5.026, 1.051]]}}, "structure_relaxed_by_dft": {"cubic_cell_side_angstrom": 10.849, "positions_angstrom": {"Ga": [[1.459, 4.501, 2.804], [9.359, 9.717, 2.979], [6.31, 3.955, 9.357], [0.258, 2.103, 9.07], [9.712, 8.787, 8.016], [8.292, 8.945, 10.753], [3.15, 5.609, 5.125], [2.107, 7.246, 10.273], [1.091, 6.677, 7.191], [4.751, 1.251, 8.047]], "In": [[6.263, 9.678, 2.501], [2.688, 2.25, 0.316], [4.553, 4.734, 0.936], [1.105, 8.576, 4.809], [2.819, 4.36, 8.519], [5.643, 2.266, 2.878], [2.177, 9.844, 8.032], [7.993, 0.942, 8.408]], "O": [[2.355, 6.383, 8.628], [1.826, 7.46, 1.324], [5.535, 4.57, 2.787], [8.067, 5.701, 2.936], [6.782, 0.872, 1.604], [2.27, 9.86, 5.979], [8.759, 10.121, 7.219], [5.685, 2.9, 7.806], [5.182, 9.631, 0.456], [6.96, 1.033, 6.464], [2.613, 4.06, 1.434], [2.423, 1.295, 4.152], [6.492, 5.022, 0.113], [7.124, 8.003, 9.733], [1.989, 9.091, 10.027], [10.759, 5.564, 2.569], [6.73, 4.825, 5.788], [6.0, 0.105, 8.749], [0.58, 8.468, 7.448], [7.905, 6.922, 5.199], [10.06, 7.919, 3.309], [3.815, 1.125, 9.667], [8.063, 9.113, 1.707], [7.972, 10.807, 10.342], [4.68, 2.265, 1.035], [4.417, 4.084, 9.783], [0.282, 2.917, 2.706], [7.766, 4.871, 8.459], [8.909, 6.832, 0.435], [4.066, 8.913, 8.329], [5.522, 7.619, 2.728], [8.315, 3.18, 1.86], [1.806, 4.175, 4.669], [6.651, 8.286, 6.994], [3.53, 4.385, 6.57], [4.698, 2.789, 4.727], [0.286, 6.745, 5.429], [0.078, 5.034, 7.659], [7.777, 9.859, 4.117], [1.527, 3.242, 9.73], [2.664, 7.149, 6.132], [9.506, 4.325, 4.98], [4.025, 6.965, 0.22], [0.36, 6.524, 10.341], [2.842, 9.039, 3.536], [2.852, 6.009, 3.316], [4.857, 6.541, 5.155], [0.979, 0.399, 8.909], [3.771, 1.063, 6.527], [5.343, 6.529, 8.155], [9.45, 4.189, 10.566], [4.984, 0.24, 3.365], [0.089, 10.213, 4.007], [7.107, 2.31, 10.06], [9.473, 0.854, 2.482], [5.103, 9.491, 5.575], [9.62, 2.394, 7.962], [7.321, 2.494, 4.199], [9.91, 9.132, 9.796], [10.315, 1.842, 5.059], [1.45, 2.649, 7.085], [10.635, 9.351, 1.391], [9.081, 7.036, 7.931], [10.277, 1.347, 10.623], [1.647, 0.645, 1.258]], "Sn": [[6.356, 5.995, 3.972], [6.315, 2.898, 5.897], [7.25, 6.351, 7.189], [3.652, 10.581, 4.732], [10.67, 7.282, 1.39], [0.742, 0.988, 3.073], [5.218, 8.123, 9.82], [7.147, 9.919, 5.956], [10.568, 3.337, 6.402], [5.621, 0.718, 10.712], [0.53, 10.35, 10.704], [4.584, 7.826, 6.707], [2.857, 2.684, 5.619], [9.589, 6.225, 4.265], [9.221, 2.718, 3.625], [9.704, 5.623, 9.266], [8.517, 1.517, 0.699], [3.535, 7.602, 2.332], [8.209, 5.031, 1.053]]}}, "run_times": ["r²SCAN response to a field in our DFT code, 4 runs (97 to 102 atoms): 25 to 30 s each on one H100."]}